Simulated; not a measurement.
{"formula": "Tl3O4", "space_group": "Fd-3m", "property": "relaxed structure and formation energy", "method": {"name": "r²SCAN", "program": "our DFT code", "known_error": "On oxides and halides in our tests, it missed measured formation enthalpies by 0.07 eV per atom and volumes by 1% on average. Its competing phases and elements may have used any of our builds. Put on one zero, their energies agreed within 0.13 meV per atom in nine of ten, but about one magnetic run in fifty ended in another state."}, "notes": ["A learned potential took the relaxation's first steps, and DFT finished it. No distortion of lower symmetry was looked for, except any that an order of spins or orbitals brings, so the crystal may be unstable against one.", "The values with spin–orbit coupling rest on a further run, with no atom moved. All the others leave it out. In our tests on six compounds, our DFT code and VASP differed by 0.01 eV per atom on average in the coupling's effect on the formation energy.", "The hull is built from a list of measured and predicted phases of these elements, in the same method. Most of those were relaxed by a learned potential and then loosely by DFT, which in a few left the potential's cell as it was.", "Without spin–orbit coupling, which lowers free atoms of Tl, Pb, Bi and Po, the cohesive energy is too high.", "The states at the Fermi level are averaged over about 0.1 eV.", "A label such as Tl1 counts that element's sites, in the structure's order.", "The formation energy is relative to hcp Tl and O₂ molecules.", "Our list of phases has no other structure of this formula, so none was compared."], "values": {"formation_energy_eV_per_atom": -0.74, "energy_above_hull_meV_per_atom": 34, "cohesive_energy_eV_per_atom": 3.26, "band_gap_eV": 0.0, "states_at_fermi_level_per_eV_per_atom": 0.25, "unenhanced_sommerfeld_coefficient_mJ_per_K2_per_mol_of_atoms": 0.58, "density_g_per_cm3": 9.97, "volume_Å3_per_atom": 16.11, "magnetic_order": "none", "formation_energy_with_spin_orbit_eV_per_atom": -0.697, "band_gap_with_spin_orbit_eV": 0.0, "states_at_fermi_level_with_spin_orbit_per_eV_per_atom": 0.24, "dimensions_of_bonding": 3, "is_polar": false, "nearest_neighbours_Å": {"Tl–O": 2.3}, "neighbours": {"Tl1": "4 O at 2.30 Å [TlO₄ tetrahedron]", "Tl2": "6 O at 2.30 Å [TlO₆ octahedron, angles 84 to 96°]", "O": "4 Tl at 2.30 Å"}, "shortest_distances_of_other_pairs_Å": {"Tl–Tl": 3.42}, "lowest_mixture_of_other_formulas": [{"formula": "Tl2O3", "space_group": "Ia-3", "share_of_atoms": 0.833, "formation_energy_eV_per_atom": -0.783, "structure_is_from": "the Materials Project"}, {"formula": "Tl4O3", "space_group": "P2_1/m", "share_of_atoms": 0.167, "formation_energy_eV_per_atom": -0.727, "structure_is_from": "the Materials Project"}], "energy_above_that_mixture_meV_per_atom": 34}, "structure": {"origin_choice": 2, "cell": {"a": 9.663}, "sites": [["Tl", "8a", 0.125, 0.125, 0.125], ["Tl", "16d", 0.5, 0.5, 0.5], ["O", "32e", 0.2624, 0.2624, 0.2624]], "relaxed_in": "r²SCAN", "before_relaxation": {"source": "a calculated one, made by putting other elements into a structure from the Materials Project or the Crystallography Open Database and relaxing it with the learned potential PET-OMat", "space_group": "Fd-3m", "origin_choice": 2, "cell": {"a": 9.79}, "sites": [["Tl", "8a", 0.125, 0.125, 0.125], ["Tl", "16d", 0.5, 0.5, 0.5], ["O", "32e", 0.2617, 0.2617, 0.2617]]}}, "notes_on_the_results": {"notes": ["Through its 4 O, Tl1 shares corners with 12 Tl (Tl–O–Tl 121°). Through its 6 O, Tl2 shares edges with 6 Tl, and corners with 6 Tl (Tl–O–Tl 121°).", "No moments survive from a start with parallel spins.", "Its electrons could fill whole bands, but these overlap the next by at least 1.20 eV."]}, "run_times": {"relaxation_and_ground_state": ["The learned potential PET-MAD, first guess at the structure, which DFT may not use (14 atoms): 12 s on 4 vCPUs (AMD EPYC).", "Our DFT code, r²SCAN single point, 4 runs (14 atoms): from 6 s (5×5×5 k-mesh, spin-polarised, light settings) to 15 s (4×4×4 k-mesh, spin-polarised) on 4 vCPUs (Intel Xeon), summing to 35 s.", "Our DFT code, r²SCAN relaxation (14 atoms, 6×6×6 k-mesh, 4 steps): 6 s on 4 vCPUs (AMD EPYC 9R45).", "Our DFT code, r²SCAN single point with band energies (14 atoms, 6×6×6 k-mesh, bands at 45 k-points): 8 s on 4 vCPUs (AMD EPYC 9R45).", "Our DFT code, r²SCAN single point with density of states (14 atoms, 5×5×5 k-mesh, 10×10×10 k-mesh for the density of states): 7 s on 4 vCPUs (Intel Xeon 6975P-C).", "Our DFT code, r²SCAN+SOC single point with density of states (14 atoms, 5×5×5 k-mesh, 10×10×10 k-mesh for the density of states): 7 s on 16 vCPUs (AMD EPYC).", "Together these used 6.4 vCPU-minutes."]}}